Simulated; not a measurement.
{"formula": "Ta2Co3", "space_group": "Fdd2", "property": "Bader charges", "method": {"name": "r²SCAN, with Bader's analysis of the density", "program": "our DFT code", "known_error": "In our tests on over 100 crystals, our DFT code's and VASP's mean charges of an element differed by 0.01 e in the median, and by about 0.3 e at most, in perchlorates, where our DFT code's match a calculation with all the electrons."}, "notes": ["Sites are numbered by element in the order of the structure's list, and are given only where an element's atoms differ by 0.05 e or more.", "A Bader charge is not an oxidation state: in a salt it's usually smaller, and in an alloy it also counts how the atoms share the space.", "Our own script averages the atoms' charges, and gives any maximum of the density on a bond between two like atoms of a non-metal or metalloid to those atoms.", "Electrons between the atoms, as in an electride, count as an atom's unless the density has a maximum there.", "The values leave out spin–orbit coupling.", "The remaining notes are on the crystal's structure and ground state.", "r²SCAN puts the magnetic metals Cr, Fe and Co too low in energy beside many of their compounds, so one that has been made can seem unstable, most of all where that element is among its competing phases."], "values": {"mean_charges_e": {"Ta": 1.19, "Co": -0.79}, "charges_of_unlike_sites_e": {"Co1": -0.94, "Co2": -0.72}, "mean_basin_volumes_Å3": {"Ta": 13.6, "Co": 12.8}}, "structure": {"cell": {"a": 8.319, "b": 11.796, "c": 5.355}, "sites": [["Ta", "16b", 0.0768, 0.202, 0], ["Co", "8a", 0, 0, 0.1151], ["Co", "16b", 0.0545, 0.1076, 0.4719]], "relaxed_in": "r²SCAN", "starting_structure": "a calculated one from the Alexandria database"}, "ground_state": {"method": "r²SCAN", "program": "our DFT code", "energy_above_hull_meV_per_atom": 112, "magnetic_order": "none"}, "run_times": {"this_property": ["Our DFT code, r²SCAN single point with Bader charges (10 atoms, 720 k-points): 97 s on 4 vCPUs (AMD EPYC)."]}}